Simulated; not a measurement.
{"formula": "CsSF5", "space_group": "P2_1/m", "property": "relaxed structure and formation energy", "method": {"name": "r²SCAN", "program": "dft", "known_error": "On oxides and halides in our tests, it missed measured formation enthalpies by 0.07 eV per atom and volumes by 1% on average. Its competing phases and elements may have used any of our builds. Put on one zero, their energies agreed within 0.13 meV per atom in nine of ten, but about one magnetic run in fifty ended in another state."}, "notes": ["The hull is built from a list of measured and predicted phases of these elements, in the same method. Most of those were relaxed by a learned potential and then loosely by DFT, which in a few left the potential's cell as it was.", "A label such as F1 counts that element's sites, in the structure's order.", "The formation energy is relative to bcc Cs, orthorhombic S₈ and F₂ molecules.", "The gap of a halide in r²SCAN is typically 25 to 35% too narrow, by our tests."], "values": {"formation_energy_eV_per_atom": -2.143, "energy_above_hull_meV_per_atom": 0, "cohesive_energy_eV_per_atom": 3.29, "band_gap_eV": 5.51, "gap_is_direct": false, "least_direct_gap_eV": 5.56, "density_g_per_cm3": 3.3, "volume_Å3_per_atom": 18.67, "magnetic_order": "none", "dimensions_of_bonding": 3, "is_polar": false, "nearest_neighbours_Å": {"S–F": 1.61, "Cs–F": 3.12}, "neighbours": {"Cs": "12 F at 3.12 to 3.40 Å [1 more F at 3.66 Å]", "S": "5 F (1 at 1.61, 2 at 1.71 and 2 at 1.80 Å)", "F1": "1 S at 1.61 Å and 2 Cs at 3.35 Å", "F2": "1 S at 1.71 Å and 2 Cs at 3.12 and 3.23 Å", "F3": "1 S at 1.80 Å and 3 Cs (1 at 3.12, 1 at 3.13 and 1 at 3.40 Å)"}, "lowest_mixture_of_other_formulas": [{"formula": "SF6", "space_group": "P-3m1", "share_of_atoms": 0.667, "formation_energy_eV_per_atom": -1.915, "structure_is_from": "the Materials Project"}, {"formula": "CsF", "space_group": "Fm-3m", "share_of_atoms": 0.286, "formation_energy_eV_per_atom": -2.856, "structure_is_from": "the Materials Project"}, {"formula": "S", "share_of_atoms": 0.048}], "energy_above_that_mixture_meV_per_atom": -50}, "structure": {"cell": {"a": 5.216, "b": 6.44, "c": 8.11, "beta": 106.37}, "sites": [["Cs", "2e", 0.1769, 0.25, 0.2967], ["S", "2e", 0.3102, 0.25, 0.8122], ["F", "2e", 1.0001, 0.25, 0.7029], ["F", "4f", 0.2212, 0.0643, 0.9362], ["F", "4f", 0.3381, 0.0512, 0.6624]], "relaxed_in": "r²SCAN", "before_relaxation": {"source": "a calculated one from the Alexandria database", "space_group": "P2_1/m", "cell": {"a": 5.303, "b": 6.535, "c": 8.314, "beta": 104.92}, "sites": [["Cs", "2e", 0.1923, 0.25, 0.2911], ["S", "2e", 0.2978, 0.25, 0.8008], ["F", "2e", 0.9908, 0.25, 0.7005], ["F", "4f", 0.2156, 0.0629, 0.9275], ["F", "4f", 0.3285, 0.0524, 0.6533]]}}, "notes_on_the_results": {"notes": ["DFT reaches this structure both by itself and after a learned potential has taken the relaxation's first steps. No distortion of lower symmetry was looked for, except any that an order of spins or orbitals brings, so the crystal may be unstable against one.", "Another structure of this formula, one built by analogy with a form of RbSF₅, in space group Pnma, lies 1 meV per atom below the crystal, which counts as a tie, and has nearly the same volume.", "No moments survive from a start with parallel spins.", "The band gap is indirect, from Γ to the zone-boundary point k = (0.5, 0, 0). The least direct gap lies at a point near k = (0.31, 0, 0.08). Here k is in the reciprocal axes of the conventional cell."]}, "run_times": {"relaxation_and_ground_state": ["The learned potential PET-MAD, first guess at the structure, which DFT may not use (14 atoms): 18 s on 4 vCPUs (AMD EPYC).", "r²SCAN single point, 3 runs (14 atoms): from 15 s (36 k-points, spin-polarised) to 28 s (144 k-points) on 4 vCPUs (Intel Xeon), summing to 65 s.", "r²SCAN relaxation (14 atoms, 40 k-points, 8 steps): 9 s on 16 vCPUs (Intel Xeon).", "r²SCAN relaxation (14 atoms, 24 k-points, 7 steps): 21 s on 4 vCPUs (Intel Xeon).", "r²SCAN single point with band energies (14 atoms, 36 k-points, bands at 99 k-points): 13 s on 16 vCPUs (Intel Xeon).", "r²SCAN single point with band energies, 2 runs (14 atoms, 36 k-points): 10 s (bands at 10 k-points) and 13 s (bands at 11 k-points) on 4 vCPUs (Intel Xeon).", "Together these used 14 vCPU-minutes."]}}